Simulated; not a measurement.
{"film": "amorphous In–Ga oxide (In:Ga = 2:1)", "defect": "one H in an oxygen vacancy", "method": "Plane-wave PAW DFT in VASP 6.6.1, with the potentials In_d, Ga_d_GW, Zn, O and H, at 450 eV, in a periodic amorphous cell of about 72 metal atoms, made self-consistent at the one k-point (¼, ¼, ¼). Each run begins with a rough one in PBEsol, which in a charged cell gives a BRMIX warning, as it starts from neutral atoms. Every run is a single point at a structure that r²SCAN relaxed in our DFT code, in a cell that a learned potential had quenched. A defect's structure is a minimum from a search about one site. It needn't be the lowest there, nor its charge the stable one. The cell has one defect for about 100 O, and a uniform background cancels any charge. Its O are matched to the perfect film's by the least movement, which also names any vacant site, and a distance from the defect is from the nearest of that site and its H. r²SCAN and LAK are meta-GGAs, and HSE06 is a screened hybrid. A quadrupole coupling, as NMR sees it, is C_Q = eQV_zz/h, where V_zz is the largest principal value in size of the electric field gradient at the nucleus, with the atoms at rest and no spin. η is that tensor's asymmetry, from 0 to 1, and near 1 the sign of C_Q means little. Q is 2.85783 for ²H, −25.58 for ¹⁷O, 772 for ¹¹⁵In, 107 for ⁷¹Ga and 122 for ⁶⁷Zn, in mb (Pyykkö, Mol. Phys. 116, 1328, 2018), the last good to 8%. The cores are frozen, so their polarisation is left out. The atoms described are any H, any hydroxyl's O, the nearest metal to any H on metal and, where electrons are trapped, the nearby metal or pair of metals whose spheres gain most s electrons in r²SCAN. Beside an H, those must also match the metals that hold the electrons in our DFT code. If that leaves no O or no metal, the most changed one is added, which is that within 4 Å whose 1s level the defect moves most, up or down. In, Ga and Zn count as bonded to O within 2.65, 2.35 and 2.5 Å, and to H within 2.45, 2.2 and 2.25, and H to O within 1.3.", "film's_making": "The film is modelled by 8 cubic, periodic and stoichiometric cells of 180 atoms, with no surface and no hydrogen of their own. A learned potential cooled each from a melt, at 10 K/ps from 1,900 to 700 K, at no pressure. r²SCAN relaxed the cells to zero pressure, though a cube keeps a shear stress of about 1 GPa, and aged them: it put a vacancy (neutral, and +2) or a proton at each O, or a hydride beside each metal atom, relaxed, undid that and relaxed again, and kept any form that was over 0.04 eV lower with no O–O or metal–metal bond. A wider search can still find lower ones. A sputtered or ALD film isn't made so, and its structure may differ.", "known_errors": "Against PySCF's r²SCAN with all electrons in 11 small molecules, the gradients at In, Ga and Zn were on average 10 to 12% too small with the usual potentials, and 2 to 4% with semicore ones, which free the next s and p shells. With either they were about 4% too small at O, and 3% too large at H. In four cells of amorphous InGaZnO₄, semicore potentials raised In's by 10%, Ga's by 9% and Zn's by 4%. No value here is corrected for that. In five defects' cells with the usual potentials, a cutoff of 600 eV or four k-points moved an element's in r²SCAN by under 1% on average. No larger cell was tried, and no second code has repeated a film.", "lab_check": "Against seven measured couplings of Zn, Ga and O in crystalline oxides and hydroxides, r²SCAN's median miss was 20%, which misses our bar of 15%, LAK's 20% and HSE06's 18%. r²SCAN's were 20 to 26% too small at three Ga, 43% at the one Zn, and up to 17% too large at three O. With semicore potentials, which we tried afterwards, its median miss was 18%. We found none at In or H, or in a film.", "series": "Quadrupole couplings: single H atoms in oxygen vacancies in amorphous In–Ga oxide (In:Ga = 2:1)", "cell": {"name": "cell 1, site 159", "atoms_with_no_defect": "In48 Ga24 O108", "side_Å": 13.25, "film's_density_g/cm³": 6.44}, "charge": "+1", "hydrogen_is": "H on metal", "metals_about_the_vacant_site_in_the_perfect_film": "In2Ga", "atoms_within_4_Å_of_the_defect_or_described_below,_by_their_numbers_in_this_cell,_xyz_in_Å": "the vacant site: 0.05 0.22 -0.25; H 179: 0.00 0.00 0.00; In 17: 1.41 0.03 1.06; In 23: -0.96 -1.62 -0.60; O 154: 0.65 1.31 -2.03; Ga 50: -0.27 2.61 -1.21; O 103: -0.64 -2.21 1.53; O 112: -0.01 2.99 0.57; O 152: -2.14 1.11 1.64; O 102: -2.87 -0.76 -0.22; O 139: 0.79 -2.80 -0.73; O 84: -2.09 2.17 -1.19; O 133: 3.09 0.30 -0.43; O 175: -1.45 -1.08 -2.59; O 121: 0.51 -0.14 3.03; Ga 70: 2.44 1.31 -1.89; In 31: -1.54 -0.52 2.69; Ga 49: -3.13 1.15 0.06; O 163: 2.59 -1.70 1.25; O 127: 2.36 1.68 1.92; In 1: 1.35 -3.41 1.21", "nuclei": [{"nucleus": "²H of atom 179", "is": "an H on metal", "neighbours_(and_how_many_O_each_metal_has)": "In at 1.77 Å (4 O), In at 1.97 Å (5 O); nearest O at 2.50 and 2.76 Å", "C_Q_MHz": {"r²SCAN": 0.067, "LAK": 0.069, "HSE06": 0.068}, "η": {"r²SCAN": 0.32, "LAK": 0.32, "HSE06": 0.32}}, {"nucleus": "¹⁷O of atom 154", "is": "the most changed O within 4 Å", "neighbours_(and_how_many_O_each_metal_has)": "Ga at 1.79 Å (4 O), Ga at 1.80 Å (4 O)", "from_the_defect_Å": 2.17, "in_the_perfect_film": "Ga at 1.85 Å (4 O), Ga at 1.86 Å (4 O), In at 2.21 Å (4 O)", "moved_from_there_Å": 0.78, "in_the_perfect_film_in_r²SCAN": {"C_Q_MHz": 5.54, "η": 0.29}, "C_Q_MHz": {"r²SCAN": -4.7, "LAK": -4.42, "HSE06": -4.9}, "η": {"r²SCAN": 0.98, "LAK": 0.99, "HSE06": 0.97}}, {"nucleus": "¹¹⁵In of atom 17", "is": "the nearest metal to an H on metal", "neighbours": "O at 2.09, 2.10, 2.17 and 2.26 Å; H at 1.77 Å; nearest metal In at 3.24 Å", "from_the_defect_Å": 1.77, "in_the_perfect_film": "O at 2.02, 2.07, 2.09, 2.14 and 2.26 Å; nearest metal In at 3.21 Å", "moved_from_there_Å": 0.11, "in_the_perfect_film_in_r²SCAN": {"C_Q_MHz": 121, "η": 0.69}, "C_Q_MHz": {"r²SCAN": -197, "LAK": -197, "HSE06": -206}, "η": {"r²SCAN": 0.52, "LAK": 0.52, "HSE06": 0.51}}], "other_atoms_within_4_Å": {"columns": "the atom (and its neighbours), its distance from the defect in Å, C_Q in MHz in the perfect film in r²SCAN, the same here in r²SCAN, LAK and HSE06, and η here in r²SCAN", "rows": ["In 23 (5 O and 1 H, was 6 O) 1.97 113 195 -191 206 0.99", "Ga 50 (4 O) 2.60 -9.3 -19.2 -19.1 -20.1 0.12", "O 103 (In4) 2.76 -2.00 -1.83 -1.71 -1.93 0.68", "O 112 (In2Ga) 2.90 5.80 5.23 4.87 5.47 0.20", "O 152 (In2Ga) 2.92 5.52 5.39 4.96 5.65 0.73", "O 102 (In2Ga) 2.98 4.51 4.92 4.58 5.13 0.14", "O 139 (In3) 3.00 3.32 3.30 3.06 3.45 0.31", "O 84 (InGa2) 3.04 5.26 5.28 4.92 5.55 0.27", "O 133 (In3Ga) 3.05 -2.93 -2.33 -2.19 -2.40 0.44", "O 175 (In2Ga) 3.06 5.96 6.15 5.74 6.42 0.30", "O 121 (In4) 3.08 1.54 1.66 1.51 1.82 0.71", "Ga 70 (4 O) 3.10 25.7 20.7 20.7 21.6 0.50", "In 31 (5 O) 3.14 285 312 309 326 0.11", "Ga 49 (5 O) 3.33 -22.4 -23.6 -23.7 -24.5 0.78", "O 163 (In4) 3.34 -2.42 -2.16 -2.15 -2.18 0.18", "O 127 (In4) 3.47 1.97 1.63 1.43 1.81 0.79", "In 1 (6 O) 3.86 -93 -78 -78 -81 0.91"]}, "run_times": ["r²SCAN ground state, with core levels and field gradients, in VASP, 2 runs (180 atoms): 823 to 1,201 s each on 16 vCPUs (AMD EPYC).", "LAK ground state, with core levels and field gradients, in VASP (180 atoms): 537 s on 16 vCPUs (Intel Xeon).", "HSE06 ground state, with core levels and field gradients, in VASP (180 atoms): 4,126 s on 16 vCPUs (AMD EPYC)."]}